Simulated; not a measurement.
{"formula": "K3Tl3CaBr8", "space_group": "R-3m", "property": "effective masses", "method": {"name": "r²SCAN+rVV10 without spin–orbit coupling or phonons, as the bare bands' conductivity masses, averaged over each edge's carriers at 300 K", "program": "The DFT code and BoltzTraP2 26.3.1", "known_error": "Without spin–orbit coupling, masses in compounds of Tl, Pb, Bi, Po or At can be far off, and in our tests on two lead chalcogenides were about four times the measured ones or more."}, "notes": ["A carrier's mass is the harmonic mean over directions.", "The distance to the next band is the least at one k-point, among the states within 0.1 eV of the edge.", "Spin–orbit coupling on its heavy atoms can change the masses markedly.", "Coordinates of k are in the reciprocal axes of the conventional cell.", "The remaining notes are on the crystal's structure and ground state.", "Without spin–orbit coupling, the gap in r²SCAN+rVV10 of a halide of Tl or Pb is typically about 10% too narrow.", "With spin–orbit coupling a gap in r²SCAN+rVV10 is usually too narrow, so it needn't be nearer the real one than the gap without."], "values": {"electron_mass_mₑ": 0.52, "electron_masses_by_direction_mₑ": {"in the ab plane": 0.43, "along c": 0.92}, "electron_density_of_states_mass_mₑ": 0.52, "effective_density_of_conduction_states_at_300_K_per_cm3": 9.3e+18, "conduction_bottom_at": "zone-boundary point k = (0, 0, 1.5)", "distance_to_the_next_conduction_band_eV": 0.47, "hole_mass_mₑ": 1.2, "hole_masses_by_direction_mₑ": {"in the ab plane": 2.3, "along c": 0.64}, "hole_density_of_states_mass_mₑ": 1.3, "effective_density_of_valence_states_at_300_K_per_cm3": 3.8e+19, "valence_top_at": "zone-boundary point k = (0, 0, 1.5)", "distance_to_the_next_valence_band_eV": 0.09}, "structure": {"cell": {"a": 9.211, "c": 22.836}, "sites": [["K", "9d", 0.5, 0, 0.5], ["Tl", "9e", 0.5, 0, 0], ["Ca", "3b", 0, 0, 0.5], ["Br", "6c", 0, 0, 0.2474], ["Br", "18h", 0.1496, 0.8504, 0.573]], "relaxed_in": "r²SCAN+rVV10", "starting_structure": "a calculated one from the Alexandria database"}, "ground_state": {"method": "r²SCAN+rVV10", "program": "dft", "energy_above_hull_meV_per_atom": 30, "magnetic_order": "none"}, "run_times": {"this_property": ["r²SCAN+rVV10 single point with band energies, 6 runs (15 atoms, 16 k-points): from 4 s (bands at 16 k-points) to 25 s (bands at 250 k-points) on 16 vCPUs, summing to 86 s.", "BoltzTraP2, band interpolation and Boltzmann transport (15 atoms, 6 bands, 356 irreducible k-points): 6 s on 4 vCPUs (AMD EPYC).", "Together these used 23 vCPU-minutes."]}}